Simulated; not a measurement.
{"formula": "Y8IrIn3", "space_group": "P6_3mc", "property": "relaxed structure and formation energy", "method": {"name": "r²SCAN", "program": "dft", "known_error": "On alloys and other crystals with few anions or none in our tests, it missed measured formation enthalpies by 0.05 eV per atom and volumes by 1.5% on average. Its competing phases and elements may have used any of our builds. Put on one zero, their energies agreed within 0.13 meV per atom in nine of ten, but about one magnetic run in fifty ended in another state."}, "notes": ["A learned potential took the relaxation's first steps, and DFT finished it. No distortion of lower symmetry was looked for, except any that an order of spins or orbitals brings, so the crystal may be unstable against one.", "The hull is built from a list of measured and predicted phases of these elements, in the same method. Most of those were relaxed by a learned potential and then loosely by DFT, which in a few left the potential's cell as it was.", "In our tests the cohesive energies of 22 transition metals missed by 0.4 eV per atom on average, and a compound carries its elements' errors in proportion.", "A label such as Y1 counts that element's sites, in the structure's order.", "The formation energy is relative to hcp Y (ferromagnetic in r²SCAN, unlike the real metal; the moments lower that metal by about 40 meV per Y atom), fcc Ir and tetragonal In.", "Our list of phases has no other structure of this formula, so none was compared."], "caution": "Some of these results are doubtful; see the notes after them.", "values": {"formation_energy_eV_per_atom": -0.608, "energy_above_hull_meV_per_atom": 0, "cohesive_energy_eV_per_atom": 4.55, "band_gap_eV": 0.0, "states_at_fermi_level_per_eV_per_atom": 0.09, "unenhanced_sommerfeld_coefficient_mJ_per_K2_per_mol_of_atoms": 0.21, "density_g_per_cm3": 6.19, "volume_Å3_per_atom": 27.91, "magnetic_order": "none", "formation_energy_with_spin_orbit_eV_per_atom": -0.609, "band_gap_with_spin_orbit_eV": 0.0, "states_at_fermi_level_with_spin_orbit_per_eV_per_atom": null, "dimensions_of_bonding": 3, "is_polar": true, "nearest_neighbours_Å": {"Y–Ir": 2.79, "Y–In": 3.08}, "neighbours": {"Y1": "6 In (3 at 3.39 and 3 at 3.50 Å) and 8 Y (3 at 3.54, 2 at 3.58 and 3 at 3.74 Å)", "Y2": "1 Ir at 2.79 Å, 3 In at 3.20 Å and 9 Y (3 at 3.62, 3 at 3.66 and 3 at 3.73 Å)", "Y3": "1 Ir at 2.88 Å, 4 In (2 at 3.08, 1 at 3.27 and 1 at 3.89 Å) and 7 Y at 3.37 to 3.74 Å", "Y4": "1 Ir at 2.87 Å, 4 In (2 at 3.31 and 2 at 3.82 Å) and 8 Y at 3.37 to 3.79 Å", "Ir": "7 Y (1 at 2.79, 3 at 2.87 and 3 at 2.88 Å)", "In": "11 Y at 3.08 to 3.89 Å"}, "lowest_mixture_of_other_formulas": [{"formula": "Y2In", "space_group": "P6_3/mmc", "share_of_atoms": 0.5, "formation_energy_eV_per_atom": -0.495, "structure_is_from": "the Materials Project"}, {"formula": "Y5Ir2", "space_group": "C2/c", "share_of_atoms": 0.292, "formation_energy_eV_per_atom": -0.685, "structure_is_from": "the Materials Project"}, {"formula": "Y3In2", "space_group": "I4/mcm", "share_of_atoms": 0.208, "formation_energy_eV_per_atom": -0.592, "structure_is_by_analogy": true}], "energy_above_that_mixture_meV_per_atom": -37}, "structure": {"cell": {"a": 10.398, "c": 7.155}, "sites": [["Y", "2a", 0, 0, 0], ["Y", "2b", "1/3", "2/3", 0.1017], ["Y", "6c", 0.1759, 0.8241, 0.7781], ["Y", "6c", 0.465, 0.535, 0.4849], ["Ir", "2b", "1/3", "2/3", 0.7111], ["In", "6c", 0.1636, 0.8364, 0.2346]], "relaxed_in": "r²SCAN", "before_relaxation": {"source": "a guess, made by putting other elements into another crystal's structure, and relaxing or resizing it with learned potentials", "space_group": "P6_3mc", "cell": {"a": 10.423, "c": 7.114}, "sites": [["Y", "2a", 0, 0, 0], ["Y", "2b", "1/3", "2/3", 0.0977], ["Y", "6c", 0.176, 0.824, 0.7763], ["Y", "6c", 0.4649, 0.5351, 0.4793], ["Ir", "2b", "1/3", "2/3", 0.7073], ["In", "6c", 0.1639, 0.8361, 0.2333]]}}, "notes_on_the_results": {"notes": ["The values with spin–orbit coupling rest on a further run, with no atom moved. All the others leave it out. The states vary steeply with energy near the Fermi level, so their average can be far from the density at that level itself.", "The states at the Fermi level are averaged over about 0.1 eV. Its bands overlap so little that this average may be what gives it most of them, so they and the Sommerfeld coefficient are only rough.", "The relaxed crystal is itself among the listed phases, one built by analogy with a form of Y₈CoIn₃.", "No lower state came from starting with parallel or opposed spins.", "Any gap is under 0.05 eV, as the valence and conduction bands touch or nearly do. They are at most 0.01 eV apart.", "With spin–orbit coupling it has no gap, as the valence and conduction bands overlap by at least 0.04 eV.", "Its bands, in r²SCAN, touch or overlap only slightly, and that functional can close a real gap."]}, "run_times": {"relaxation_and_ground_state": ["The learned potential PET-MAD, first guess at the structure, which DFT may not use (24 atoms): 13 s on 4 vCPUs (AMD EPYC).", "r²SCAN single point, 3 runs (24 atoms): from 39 s (80 k-points, light settings) to 1.9 min (36 k-points, spin-polarised) on 4 vCPUs (AMD EPYC), summing to 3.3 min.", "r²SCAN single point, 7 runs: from 22 s (24 atoms, 175 k-points) to 96 s (48 atoms, 40 k-points, spin-polarised, light settings) on 16 vCPUs (AMD EPYC), summing to 5.1 min.", "r²SCAN relaxation (24 atoms, 96 k-points, 5 steps): 32 s on 16 vCPUs (AMD EPYC).", "r²SCAN single point with band energies, 3 runs (24 atoms, 96 k-points): from 29 s (bands at 15 k-points) to 82 s (bands at 123 k-points) on 16 vCPUs (AMD EPYC), summing to 2.7 min.", "r²SCAN single point with density of states (24 atoms, 36 k-points, 288-point k-mesh for the density of states): 36 s on 16 vCPUs (AMD EPYC).", "r²SCAN+SOC single point with density of states (24 atoms, 36 k-points, 288-point k-mesh for the density of states): 74 s on 16 vCPUs (AMD EPYC).", "r²SCAN+SOC single point with band energies (24 atoms, 36 k-points, bands at 12 k-points): 63 s on 16 vCPUs (AMD EPYC).", "Together these used 3.2 vCPU-hours."]}}